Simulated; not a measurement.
{"formula": "Mn2ZnC", "space_group": "R3m", "property": "Bader charges", "method": {"name": "r²SCAN, with Bader's analysis of the density", "program": "our DFT code", "known_error": "In our tests on over 100 crystals, our DFT code's and VASP's mean charges of an element differed by 0.01 e in the median, and by about 0.3 e at most, in perchlorates, where our DFT code's match a calculation with all the electrons."}, "notes": ["Sites are numbered by element in the order of the structure's list, and are given only where an element's atoms differ by 0.05 e or more.", "A Bader charge is not an oxidation state: in a salt it's usually smaller, and in an alloy it also counts how the atoms share the space.", "Our own script averages the atoms' charges, and gives any maximum of the density on a bond between two like atoms of a non-metal or metalloid to those atoms.", "Electrons between the atoms, as in an electride, count as an atom's unless the density has a maximum there.", "The remaining notes are on the crystal's structure and ground state.", "r²SCAN can give a metal moments that are too large, or that the real one lacks, and can choose the wrong order."], "caution": "The crystal's structure or ground state is in some doubt; see the notes after the results.", "structure": {"cell": {"a": 2.862, "c": 19.278}, "sites": [["Mn", "3a", 0, 0, 0], ["Mn", "3a", 0, 0, 0.2215], ["Zn", "3a", 0, 0, 0.444], ["C", "3a", 0, 0, 0.6108]], "relaxed_in": "r²SCAN", "starting_structure": "a calculated one from the Alexandria database"}, "values": {"mean_charges_e": {"Mn": 0.79, "Zn": -0.21, "C": -1.38}, "charges_of_unlike_sites_e": {"Mn1": 0.83, "Mn2": 0.76}, "mean_basin_volumes_Å3": {"Mn": 10.4, "Zn": 15.6, "C": 9.3}}, "ground_state": {"method": "r²SCAN", "program": "our DFT code", "energy_above_hull_meV_per_atom": 43, "magnetic_order": "antiferromagnetic", "kind_of_order_is_decided_in_this_method": false}, "notes_on_the_results": {"notes": ["The remaining notes are on the crystal's structure and ground state.", "Another structure of this formula, one from OQMD in space group P6_3/mmc, lies 23 meV per atom below the crystal.", "The magnetic order is undecided, since the lowest states are too close to rank with confidence."]}, "run_times": {"this_property": ["Our DFT code, r²SCAN single point with Bader charges (8 atoms, 1,323 k-points, spin-polarised): 30 s on 16 vCPUs (Intel Xeon)."]}}